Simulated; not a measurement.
{"formula": "KLiCa2Cl6", "space_group": "R3", "property": "relaxed structure and formation energy", "method": {"name": "r²SCAN+rVV10", "program": "dft"}, "notes": ["A learned potential took the relaxation's first steps, and DFT finished it. No distortion of lower symmetry was looked for, except any that an order of spins or orbitals brings, so the crystal may be unstable against one.", "The hull is built from a list of measured and predicted phases of these elements, in the same method. Most of those were relaxed by a learned potential and then loosely by DFT, which in a few left the potential's cell as it was.", "A label such as Ca1 counts that element's sites, in the structure's order.", "The formation energy is relative to bcc K, bcc Li, fcc Ca and Cl₂ molecules.", "Our list of phases has no other structure of this formula, so none was compared.", "The gap of a halide in r²SCAN+rVV10 is typically 25 to 35% too narrow, by our tests."], "values": {"formation_energy_eV_per_atom": -2.535, "energy_above_hull_meV_per_atom": 52, "cohesive_energy_eV_per_atom": 4.02, "band_gap_eV": 6.27, "gap_is_direct": false, "least_direct_gap_eV": 6.28, "density_g_per_cm3": 2.13, "volume_Å3_per_atom": 26.38, "magnetic_order": "none", "dimensions_of_bonding": 3, "is_polar": true, "nearest_neighbours_Å": {"Li–Cl": 2.64, "Ca–Cl": 2.69, "K–Cl": 2.96}, "neighbours": {"K": "6 Cl (3 at 2.96 and 3 at 3.22 Å) [KCl₆ octahedron, angles 75 to 111°]", "Li": "6 Cl (3 at 2.64 and 3 at 2.68 Å) [LiCl₆ octahedron, angles 82 to 99°]", "Ca1": "6 Cl (3 at 2.72 and 3 at 2.75 Å) [CaCl₆ octahedron, angles 78 to 99°]", "Ca2": "6 Cl (3 at 2.69 and 3 at 2.76 Å) [CaCl₆ octahedron, angles 80 to 96°]", "Cl1": "1 Li at 2.68 Å, 2 Ca at 2.72 and 2.76 Å and 1 K at 3.22 Å", "Cl2": "1 Li at 2.64 Å, 2 Ca at 2.69 and 2.75 Å and 1 K at 2.96 Å"}, "shortest_distances_of_other_pairs_Å": {"Li–Ca": 3.62, "K–Ca": 3.87}, "lowest_mixture_of_other_formulas": [{"formula": "KCa2Cl5", "space_group": "P2_1/c", "share_of_atoms": 0.8, "formation_energy_eV_per_atom": -2.702, "structure_is_by_analogy": true}, {"formula": "LiCl", "space_group": "Fm-3m", "share_of_atoms": 0.2, "formation_energy_eV_per_atom": -2.126, "structure_is_from": "the Materials Project"}], "energy_above_that_mixture_meV_per_atom": 52}, "structure": {"cell": {"a": 6.998, "c": 18.657}, "sites": [["K", "3a", 0, 0, 0], ["Li", "3a", 0, 0, 0.4752], ["Ca", "3a", 0, 0, 0.2809], ["Ca", "3a", 0, 0, 0.7925], ["Cl", "9b", -0.0023, 0.3218, 0.8772], ["Cl", "9b", 0.0243, 0.6104, 0.0492]], "relaxed_in": "r²SCAN+rVV10", "before_relaxation": {"source": "a calculated one from the Alexandria database", "space_group": "R3", "cell": {"a": 7.1, "c": 19.017}, "sites": [["K", "3a", 0, 0, 0], ["Li", "3a", 0, 0, 0.4731], ["Ca", "3a", 0, 0, 0.2794], ["Ca", "3a", 0, 0, 0.7921], ["Cl", "9b", 0.0036, 0.3232, 0.8755], ["Cl", "9b", 0.0248, 0.6069, 0.0484]]}}, "notes_on_the_results": {"notes": ["Through its 6 Cl, Li shares a face with 1 Ca, edges with 3 Ca, and corners with 3 Ca. Through its 6 Cl, Ca1 shares a face with 1 Li, and corners with 3 Li and 6 Ca (Ca–Cl–Ca 130 to 148°). Through its 6 Cl, Ca2 shares edges with 3 Li, and corners with 6 Ca (Ca–Cl–Ca 130 to 148°). That count leaves out K.", "No moments survive from a start with parallel spins.", "The band gap is indirect, from a point near k = (0, 0, 0.5) to Γ. At their nearest, the two edges' k-points lie 0.17 Å⁻¹ apart. The least direct gap lies at Γ. Here k is in the reciprocal axes of the conventional cell."], "on_the_method": {"known_error": "On compounds with a large volume per atom in our tests, it missed measured formation enthalpies by 0.06 eV per atom and volumes by 1.7% on average. Its competing phases and elements may have used any of our builds. Put on one zero, their energies agreed within 0.13 meV per atom in nine of ten, but about one magnetic run in fifty ended in another state."}}, "run_times": {"relaxation_and_ground_state": ["The learned potential PET-MAD, first guess at the structure, which DFT may not use (10 atoms): 11 s on 4 vCPUs (AMD EPYC).", "r²SCAN+rVV10 single point, 2 runs (10 atoms): 13 s (50 k-points, spin-polarised) and 22 s (162 k-points) on 4 vCPUs (Intel Xeon).", "r²SCAN+rVV10 relaxation (10 atoms, 50 k-points, 5 steps): 7 s on 16 vCPUs (Intel Xeon).", "r²SCAN+rVV10 single point with band energies, 2 runs (10 atoms, 50 k-points): 16 s (bands at 10 k-points) and 37 s (bands at 41 k-points) on 4 vCPUs (Intel Xeon).", "Together these used 8.5 vCPU-minutes."]}}